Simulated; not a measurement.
{"title": "HCl breaking the Si–Si back bond of (*Si)₂SiCl₂, on Si₀.₅Ge₀.₅(100)-(2×1), with one Cl on each dimer atom (after 1 Cl₂), at site 6", "sort": "cleavage of a back bond", "process": "chemical etching, by neutral molecules or atoms in a vacuum, with no ions, light or solvent", "equation": "(*Si)₂SiCl₂ + HCl(g) → (*Si)SiCl₃ + *SiH", "notation": "A star marks an atom that is bound to the rest of the solid, a dot a dangling bond, and (g) one molecule or atom in the gas.", "surface": "Si₀.₅Ge₀.₅(100)-(2×1), with one Cl on each dimer atom. The surface had already been through (*GeCl)(*Si)₂SiCl + Cl₂(g) → (*Si)₂SiCl₂ + *GeCl₂. Each earlier step gave the lowest such product that a search found, whatever its barrier.", "molecules": ["HCl, hydrogen chloride"], "series": [{"series": "A molecule breaks one of a surface atom's bonds (the proton's relay: none; the surface: Si₀.₅Ge₀.₅(100)-(2×1), with one Cl on each dimer atom; the site: 6; the bond: to *Si (a back bond); the atom's end groups: Cl₂; the atom's bonds to the solid: 2; the earlier steps: 1 × Cl₂)", "what_changes": "the etchant", "here": "HCl"}, {"series": "A molecule breaks one of a surface atom's bonds (the etchant: HCl; the proton's relay: none; the atom's end groups: Cl₂; the atom's bonds to the solid: 2; the earlier steps: 1 × Cl₂; the kind of bond: one to the solid)", "what_changes": "the surface and its site, and where an atom has unlike bonds the one that breaks", "here": "Si₀.₅Ge₀.₅(100)-(2×1), with one Cl on each dimer atom; site 6; (*Si)₂SiCl₂; bond to *Si (a back bond)"}, {"series": "A molecule breaks one of a surface atom's bonds (the etchant: HCl; the proton's relay: none; the surface: Si₀.₅Ge₀.₅(100)-(2×1), with one Cl on each dimer atom; the site: 6; the atom's end groups at first: Cl; the kind of bond: one to the solid; the earlier steps' gas: Cl₂)", "what_changes": "the number of earlier steps on that atom, and where an atom has unlike bonds the one that breaks", "here": "1, (*Si)₂SiCl₂, bond to *Si (a back bond)"}, {"series": "A molecule breaks one of a surface atom's bonds (the etchant: HX; the proton's relay: none; the surface: Si₀.₅Ge₀.₅(100)-(2×1), with one X on each dimer atom; the site: atom 55, (*Si)₂SiX₂; the bond: to *Si (a back bond); the atom's end groups: X₂; the atom's bonds to the solid: 2; the earlier steps: 1 × X₂)", "what_changes": "the halogen X", "here": "Cl"}], "method": {"slab": "The slab was cut from the bulk crystal, with 7 atomic layers and an H-capped back. The lowest 2 layers and their H are held. For this record DFT relaxed all but the 32 held atoms of the slab's 82 (Ge₂₈Si₂₈H₁₆Cl₁₀), in a periodic cell of 11.07 by 11.07 Å at 90° (1.22 nm²) that is 27.5 Å high. The cell's sides and the held atoms' places were set beforehand, with our DFT code, another plane-wave PAW code.", "dft": "Plane-wave PAW DFT in VASP 6.6.1, with a cutoff of 500 eV, a 2×2 mesh of k-points shifted from Γ by 0.5 and 0.5 of a step, Gaussian smearing of 0.01 eV and a dipole correction. Each gas is one molecule in a box, at the same cutoff. The PAW datasets are VASP's Cl_h, Ge_GW, H_GW and Si, whose projectors are applied in real space on slabs. Structures were converged on r²SCAN+rVV10's own forces, to 0.03 eV/Å unless a doubt says otherwise, by our optimiser, in which a learned potential only chooses the next point. Each energy is then a single point from a fresh start, with its total moment held at a whole number. Where a closed shell on a slab had orbitals that polarise easily, or a narrow gap, a start with opposed moments was tried too, and a triplet if that won, if the gap was narrow or, in r²SCAN+rVV10, if one atom had filled and empty levels close together. A molecule with a small gap was tried at other total moments. Other methods began from r²SCAN+rVV10's moments, and on a slab kept an open shell's total. The lowest state is given, and that search can miss a lower one. The values in HSE06-D3(BJ), rev-vdW-DF2 and RPBE are such single points on r²SCAN+rVV10's structures, and not those methods' own minima or saddles. RPBE has no dispersion term, so can put a state that dispersion binds, as it does a large adsorbed molecule, far too high. Short launches in RPBE start each run, seed its spins, and print the charges of r²SCAN+rVV10's orbitals, which they then hold still. Their energies and forces, of which VASP can warn, aren't used. HSE06's exact exchange is on VASP's coarser grid (PRECFOCK = Fast), which by an estimate puts about 1% of such cases off by 0.02 to 0.05 eV, or over 10% of a small value.", "search": "Paths were searched with the potential PET-MAD (PET-MAD-S 1.6, learned from r²SCAN without spin), with D3(BJ) added. From 2 choices of reacting atoms it relaxed 96 poses with the bonds half made, tried to climb from 2 of them to saddles, and drove the bonds from 10 other starts, and found 6 paths, repeats included. 5 of the lowest paths were then tried in DFT. The record gives one that runs downhill from the gas if there is one, and otherwise the lowest, preferring those without side reactions. Each saddle has a negative curvature in DFT, and was followed down on both sides. A lower path, or another reaction altogether, may exist. Any barrier between the gas and the path's start wasn't searched for in DFT. Beside those counts, a second search from 22 new starts, with another learned potential, offered DFT two further paths. The lowest product was also sought by a second search, from new starts.", "clusters": "A value “on a cluster” is the slab's in HSE06-D3(BJ), plus the named method's less HSE06-D3(BJ)'s on H13Cl3Ge3Si3, which is cut from each structure around the reacting atoms, with H on its 12 cut bonds. A gas is its own cluster. Those runs are PySCF's, all-electron and scalar-relativistic (X2C), with density fitting and no counterpoise correction. The functionals are in x2c-TZVPPall with added diffuse functions, and the VV10 and rVV10 terms are evaluated on densities that were converged without them. Whatever the cluster leaves out, such as most of a molecule's binding by dispersion, stays the hybrid's. As a test of the cut, the change from r²SCAN+rVV10 to HSE06-D3(BJ) in the barrier differs by 0.03 eV between cluster and slab, or 1% of that value. In six steps of deposition, ωB97M-V's values on a cluster lay a mean 0.07 eV (6%) from its values on the whole slab in our DFT code, mostly binding more, and 0.19 eV (25%) for one adsorption.", "zero_point_terms": "They are harmonic, from the vibrations of 10 atoms at and around the reacting bonds, with all the others held. DFT's are from central differences of 0.03 Å, which soften the turning of an X–H, so that a free H₂'s or HF's reads up to about 200i cm⁻¹. "}, "known_errors": ["Where 17 saddles from the same search were set against experiments, mostly for small molecules on silicon and metals, r²SCAN+rVV10's energy from the gas was off by 0.38 eV on average (70% of their mean size), and too low in 16. Against seven measured activation energies of eliminations from silanes, halodisilanes and germanes in the gas, r²SCAN+rVV10 with zero-point terms was off by 0.18 eV on average (8%), and missed our mark on the changes between like reactions (0.28 eV off, or about 100% of their mean size). On those molecules ωB97M-V (7%) and CCSD(T) (5%) met our marks. The highest step of one atom's removal didn't predict the measured activation energies of eight whole etches of Si and SiO₂, and missed our mark. Three of those, all by halogens or their atoms, had a stage for which no path to a stable product was found, and the other five were off by 0.8 eV on average (about 80%). These checks, and any counts of repeated searches, are from calculations in our DFT code, another code. The quickest 26 of 28 steps that were searched afresh in both codes had the same sort of outcome, though in one a search found only a part of the path. Their r²SCAN+rVV10 barriers and other energies differed by a mean 0.018 eV (under 2%), and by at most 0.05 eV but for two reaction energies (0.13 and 0.28 eV), whose searches probably found different products. The other 2 weren't compared.", "In a random 44 steps with a whole barrier, a harder search from another seed moved that by a mean 0.04 eV (3%), and lowered no highest saddle by over 0.05 eV, but in two it found only a barrier 0.3 or 0.5 eV (5 or 48%) higher. Of eight with a partial or stray path, it lowered one by 1.05 eV (75% of those barriers' mean). Of 11 with no barrier, it gave a saddle in one. ", "Energies are electronic ones, extrapolated to no smearing, with no zero-point, thermal or entropy terms and no spin–orbit coupling. They hold for this slab and coverage, and the slab's size wasn't varied for this case.", "A surface that earlier steps prepared may not be in its lowest form. "], "doubts": ["The alloy is one random arrangement, with each layer half Ge and every dimer Si–Ge, whereas Ge gathers at a real face.", "Some of these results are doubtful; see the notes after them."], "reacting_bonds": {"mechanism_searched": "The reacting Si atom gains Cl, and the Si atom from which it parts gains H.", "site_and_mechanism": "directly", "bonds_to_form": ["Si55–Cl83", "Si47–H84"], "bonds_to_break": ["Cl83–H84", "Si55–Si47"]}, "outcome": "One saddle was found on the path.", "values": [{"quantity": "barrier"}, {"quantity": "saddle's energy from the gas"}, {"quantity": "reverse barrier"}, {"quantity": "largest rise"}, {"quantity": "adsorption energy", "definition": "The energy of the adsorbed complex less that of the reactants apart. It's negative where the gas binds, before it reacts. Only places near the reacting sites were searched.", "eV": {"r²SCAN+rVV10": -0.18, "HSE06-D3(BJ)": -0.19, "rev-vdW-DF2": -0.17, "RPBE": 0.08, "ωB97M-V on a cluster": -0.17}, "agreement": "The slab's 3 methods with dispersion agree on the sign, and span 0.02 eV, or 11% of r²SCAN+rVV10's value. RPBE, without dispersion, has the opposite sign to r²SCAN+rVV10.", "zero_point_term_to_add_eV": {"r²SCAN+rVV10": 0.03}}, {"quantity": "reaction energy", "definition": "The energy of the path's end less that of the reactants apart. It's negative where the step releases energy. The product is the minimum in which this path ends, and may not be the lowest.", "eV": {"r²SCAN+rVV10": -0.81, "HSE06-D3(BJ)": -0.72, "rev-vdW-DF2": -0.53, "RPBE": 0.22, "ωB97M-V on a cluster": -0.87}, "agreement": "The slab's 3 methods with dispersion agree on the sign, and span 0.28 eV, or 35% of r²SCAN+rVV10's value. RPBE, without dispersion, has the opposite sign to r²SCAN+rVV10.", "zero_point_term_to_add_eV": {"r²SCAN+rVV10": 0.07}}, {"quantity": "reaction energy to the lowest product found", "definition": "The same equation's energy, to the lowest product of a separate search over sites and conformers, which a learned potential proposed and DFT relaxed. No path to that product was calculated. This case's series take this value. Its route or site: directly. In it Si48 is bonded to H84, Si40, Si35 and Ge56; Si55 is bonded to Cl83, Cl81, Cl79 and Si47; Cl83 is bonded to Si55; H84 is bonded to Si48.", "eV": {"r²SCAN+rVV10": -1.1, "HSE06-D3(BJ)": -1.0, "rev-vdW-DF2": -0.86, "RPBE": -0.14}, "agreement": "The slab's 3 methods with dispersion agree on the sign, and span 0.24 eV, or 22% of r²SCAN+rVV10's value. RPBE, without dispersion, has the same sign as r²SCAN+rVV10."}], "states": {"about": "All of these are r²SCAN+rVV10's, unless a key names another method. An atom's number is its place in the cell, and a bonded neighbour is any atom within about 1.3 times the sum of the covalent radii, which at a saddle can be a mere contact. Energies count from the surface before the step, with any arriving gas far away. An imaginary wavenumber is from DFT's curvature along a direction that the optimiser's model gave, so its size is roughly a lower limit. Stiff vibrations are the harmonic ones above 1300 cm⁻¹, of the atoms around the reacting bonds alone. A slab's gap and edges are those of the whole thin slab at its k-points, surface states and underside included, so they aren't the material's own. Those points omit Γ, so they can overstate even the slab's gap, and serve only to compare states. Where a molecule has no bound empty level, its LUMO is a state of its box. The dipole is the whole cell's, and is positive where its positive end is on top. Bader's charges are left out where their basins were doubtful, and on a slab with covalent bonds between like atoms, where their signs can mislead. Hirshfeld's are on another scale, and are usually several times smaller. ", "in_order": [{"state": "the surface before the step", "is": "a minimum", "lengths_Å": {"Si55–Si47": 2.33}, "bonded_neighbours_Å": {"Si47": "Si55 2.33, Ge38 2.38, Ge50 2.41, Ge39 2.41", "Si55": "Cl79 2.04, Cl81 2.06, Si48 2.33, Si47 2.33"}, "hirshfeld_charges_e": {"Si47": -0.01, "Si55": 0.17}, "gap_eV": {"r²SCAN+rVV10": 1.43, "HSE06-D3(BJ)": 1.84}, "band_edges_from_the_vacuum_eV": {"r²SCAN+rVV10": {"highest_filled": -6.28, "lowest_empty": -4.86}, "HSE06-D3(BJ)": {"highest_filled": -6.57, "lowest_empty": -4.73}}, "dipole_e_Å": -0.9}, {"state": "the arriving gas", "is": "a molecule of HCl", "lengths_Å": {"Cl83–H84": 1.28}, "stiff_vibrations_per_cm": [2979], "bonded_neighbours_Å": {"Cl83": "H84 1.28", "H84": "Cl83 1.28"}, "hirshfeld_charges_e": {"Cl83": -0.11, "H84": 0.11}, "homo_lumo_gap_eV": {"r²SCAN+rVV10": 7.79, "HSE06-D3(BJ)": 8.3}}, {"state": "the adsorbed complex", "is": "a minimum off the path, the lowest that was found with the gas whole, which may lie at another site", "energy_eV": -0.18, "lengths_Å": {"Cl83–H84": 1.29, "H84–Cl76": 2.47, "H84–Cl79": 2.98}, "stiff_vibrations_per_cm": [2860], "bonded_neighbours_Å": {"Cl76": "Ge52 2.20", "Cl79": "Si55 2.04", "Cl83": "H84 1.29", "H84": "Cl83 1.29"}, "hirshfeld_charges_e": {"Cl76": -0.11, "Cl79": -0.04, "Cl83": -0.12, "H84": 0.06}, "gap_eV": {"r²SCAN+rVV10": 1.44, "HSE06-D3(BJ)": 1.86}, "dipole_e_Å": -1.08}, {"state": "the path's start", "is": "a minimum", "energy_eV": -0.03, "lengths_Å": {"Si55–Cl83": 4.52, "Si47–H84": 4.6, "Cl83–H84": 1.29, "Si55–Si47": 2.4}}, {"state": "the saddle", "is": "a saddle", "energy_eV": 1.58, "lengths_Å": {"Si55–Cl83": 2.39, "Si47–H84": 1.92, "Cl83–H84": 1.44, "Si55–Si47": 3.03}, "angles_deg": {"H84–Cl83–Si55": 70, "Si47–Si55–Cl83": 75, "Cl83–H84–Si47": 164, "Si55–Si47–H84": 51}, "imaginary_wavenumber_per_cm": 627, "bonded_neighbours_Å": {"Si47": "Ge39 2.42, Ge38 2.43, Ge50 2.44", "Si55": "Cl79 2.06, Cl81 2.07, Cl83 2.39, Si48 2.36", "Cl83": "H84 1.44, Si55 2.39", "H84": "Cl83 1.44"}, "hirshfeld_charges_e": {"Si47": -0.03, "Si55": 0.22, "Cl83": 0.04, "H84": 0.02}, "gap_eV": {"r²SCAN+rVV10": 1.07, "HSE06-D3(BJ)": 1.44}, "dipole_e_Å": -0.78}, {"state": "the path's end", "is": "a minimum", "energy_eV": -0.81, "lengths_Å": {"Si55–Cl83": 2.04, "Si47–H84": 1.48, "Cl83–H84": 2.69, "Si55–Si47": 4.05}, "stiff_vibrations_per_cm": [2200], "bonded_neighbours_Å": {"Si47": "H84 1.48, Ge39 2.35, Ge38 2.36, Ge50 2.38", "Si55": "Cl83 2.04, Cl81 2.04, Cl79 2.05, Si48 2.40", "Cl83": "Si55 2.04", "H84": "Si47 1.48"}, "hirshfeld_charges_e": {"Si47": 0.04, "Si55": 0.25, "Cl83": -0.05, "H84": -0.1}, "gap_eV": {"r²SCAN+rVV10": 1.64, "HSE06-D3(BJ)": 2.05}, "dipole_e_Å": -0.86}]}, "structures": {"about": "Positions in Å of the reacting groups and the atoms that hold them, with the vacuum along +z. The minima and saddles are r²SCAN+rVV10's. The slab is periodic in its plane, so two bonded atoms may be printed a cell apart.", "the path's start": "Ge38 11.15 8.29 12.46; Ge39 8.40 11.02 12.70; Si47 9.93 9.62 14.03; Si48 12.48 12.56 13.73; Ge50 8.88 7.75 15.14; Si55 11.29 11.21 15.20; Cl79 9.81 12.11 16.27; Cl81 12.80 11.06 16.63; Cl83 10.31 10.23 19.50; H84 9.71 9.51 18.62", "the saddle": "Ge38 11.09 8.39 12.53; Ge39 8.38 10.99 12.63; Si47 9.87 9.79 14.10; Si48 12.59 12.50 13.85; Ge50 8.82 7.80 15.04; Si55 11.50 11.70 15.79; Cl79 10.96 13.62 16.33; Cl81 13.06 11.32 17.10; Cl83 9.83 10.83 17.26; H84 9.69 10.24 15.96", "the path's end": "Ge38 11.07 8.30 12.32; Ge39 8.29 11.06 12.50; Si47 9.75 9.67 13.71; Si48 12.53 12.48 14.12; Ge50 8.82 7.91 15.03; Si55 11.58 12.18 16.31; Cl79 11.29 14.18 16.63; Cl81 12.83 11.64 17.82; Cl83 9.76 11.33 16.64; H84 10.75 10.62 14.23"}, "notes_on_the_results": {"doubts": ["The layer is crowded, with a Cl of the reacting atom 2.99 Å from another atom's, and the energies include that strain or its relief."]}, "run_times": ["search for the lowest product with the learned potential PET-MAD and D3(BJ), 2 runs (82 to 84 atoms): 174 to 205 s each on 16 vCPUs (AMD EPYC).", "relaxations with the learned potential PET-MAD and D3(BJ) (82 atoms): 173 s on 8 vCPUs (AMD EPYC).", "search for the step's paths with the learned potential PET-MAD and D3(BJ) (84 atoms): 2,145 s on 16 vCPUs (AMD EPYC).", "starts for a second search with the learned potential PET-MAD and D3(BJ) (84 atoms): 252 s on 8 vCPUs (AMD EPYC).", "searches for saddles and their ends with a learned potential, and not DFT (84 atoms): 87 s on one shared H100.", "single points on a second search's paths with the learned potential PET-MAD and D3(BJ) (84 atoms): 73 s on 4 vCPUs (AMD EPYC).", "first guesses at the step's saddles with the learned potential PET-MAD and D3(BJ) (84 atoms): 247 s on 16 vCPUs (AMD EPYC).", "relaxations with a learned potential, and not DFT (84 atoms): 36 s on one shared H100.", "checks of the proposed structures with the learned potential PET-MAD and D3(BJ) (84 atoms): 31 s on 8 vCPUs (AMD EPYC).", "single points of a molecule or a capped cluster in HSE06-D3(BJ), ωB97M-V, r²SCAN+rVV10, in a triple-zeta basis, in PySCF, 4 runs (20 to 22 atoms): 154 to 283 s each on 16 vCPUs (AMD EPYC, Intel Xeon).", "single points of a molecule or a capped cluster in HSE06-D3(BJ), ωB97M-V, r²SCAN+rVV10, in a triple-zeta basis, in PySCF (2 atoms): 6 s on 8 vCPUs (AMD EPYC)."]}